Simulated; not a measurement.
{"material": "P4/mbm Nb₃Si₂(100) on P6/mmm ThIr₅(10-10)", "family": "joints between two conductors", "design": {"substrate": "ThIr5", "film": "Nb3Si2", "fit": 1}, "method": "One abrupt interface between two stoichiometric slabs in vacuum, at 0 K, with the film strained to the substrate. Indices are on the axes of each space group's standard setting. Each crystal was relaxed beforehand in r²SCAN+rVV10 in VASP. The learned potential PET-MAD ranked its faces and endings, and with D3 chose the arrangement, and but for magnetic metals and some other magnets set the film's thinning and inner displacements and each slab's far face, which DFT holds as they are. r²SCAN+rVV10 in our DFT code (PAW, 480 eV, dipole correction) relaxed up to 6 Å on each side of the interface, and the same atoms of each slab alone, for up to three pairs of endings. The values are those of the pair with the highest work of separation less the cost of its two cuts, which is the potential's less what the bare slabs gain in DFT.", "check_against_measurements": {"summary": "The works were compared with published values for 30 pairs. The 6 pairs of solid elements, whose values rest on estimated surface energies, were 0.27 J/m² off (root mean square), but the 24 of a metal on a carbide, nitride or boride, mostly measured as liquid drops and then raised by 28% (the median by which the solid metals' calculated surface energies exceed their liquids' measured surface tensions), were 1.3 J/m² too high on average, and their differences hardly beat predicting none (1.15 against 1.26 J/m²). The work functions of 41 faces, nearly all of elements, were 0.31 eV off, and 0.11 eV too low on average. Works between other compounds, and the distance, are unchecked. About a fifth of the library was added after this comparison: most of its magnets, ordered alloys and semimetals, every crystal of over 24 atoms, and those with Pr, Nd or a noble gas.", "properties": {"work of separation": {"bar": "missed, with an error in a change of 1.18 J/m², against a bar of 0.45 and 1.44 for predicting no change", "least_change_taken_as_resolved": "1.45 J/m²"}, "contact potential": {"bar": "missed, with an error in a change of 0.41 eV, against a bar of 0.30 and 0.82 for predicting no change", "least_change_taken_as_resolved": "0.45 eV"}}}, "warnings": ["Nothing tests how far the two crystals would react in time, or whether this interface could be grown. Other faces, endings or oxygen contents can give very different values."], "caution": "Some of these results are doubtful; see the notes after them.", "substrate": {"formula": "ThIr5", "space_group": "P6/mmm", "lattice_lengths_A": [5.281, 5.281, 4.333], "face": "(10-10)", "cells_in_the_ending": 1, "outer_planes_before_relaxing": "Ir, Ir₂ at 0.8 Å, Ir at 1.5 Å", "on_the_relaxed_bare_face": "each element's outermost atom lies at a depth of 0.0 Å for Ir and 2.8 Å for Th", "bare_work_function_eV": 5.63}, "film": {"formula": "Nb3Si2", "space_group": "P4/mbm", "lattice_lengths_A": [6.72, 6.72, 3.497], "face": "(100)", "cells_in_the_ending": 1, "outer_planes_before_relaxing": "Nb, NbSi at 1.0 Å, NbSi at 2.4 Å", "on_the_relaxed_bare_face": "each element's outermost atom lies at a depth of 0.0 Å for Nb and 0.4 Å for Si", "note": "The lattice lengths are the unstrained crystal's, and the bare levels the strained film's.", "bare_work_function_eV": 3.44}, "fit": "4 cells of Nb₃Si₂(100) on 4 of ThIr₅(10-10), with [001] along [1-213], in 91.5 Å² and 152 atoms; the film is strained by +1.7% and −4.2% in the plane and +1.1% along its normal", "values": {"work_of_separation_J_per_m2": 4.92, "shortest_distance_across_A": 2.26, "contact_potential_eV": -2.19}, "standard_errors": {}, "definitions": {"work_of_separation_J_per_m2": "The energy to part the interface into two relaxed slabs, with the film still strained.", "shortest_distance_across_A": "The shortest distance between an atom of the substrate and one of the film.", "contact_potential_eV": "The film's work function less the substrate's, on the bare faces that join."}, "search": ["the learned potential PET-MAD, with D3's dispersion, relaxed 48 placings of 6 pairs of endings, and has a work of separation of 5.54 J/m² for this one", "ThIr₅ ends, before relaxing and in one cell of its face, in Ir, Ir₂ at 0.8 Å, Ir at 1.5 Å", "Nb₃Si₂ ends, before relaxing and in one cell of its face, in Nb, NbSi at 1.0 Å, NbSi at 2.4 Å"], "other_endings": ["in the same DFT with Nb₃Si₂ ending in NbSi, Nb at 1.2 Å, NbSi at 2.2 Å, which ranks 0.74 J/m² behind: contact potential −1.28 eV and work of separation 4.31 J/m², with a bare work function of 4.35 eV for Nb₃Si₂ and Si–Ir nearest across (its joined cell's furthest atom, of Ir, moved 0.74 Å)", "in the same DFT with Nb₃Si₂ ending in NbSi, NbSi at 1.5 Å, Nb at 2.5 Å, which ranks 0.98 J/m² behind: contact potential −1.25 eV and work of separation 3.94 J/m², with a bare work function of 4.38 eV for Nb₃Si₂ and Si–Ir nearest across (its joined cell's furthest atom, of Ir, moved 1.70 Å; less sure, for a rearranged joined cell)"], "bonding": "shortest distance across 2.26 Å (Si–Ir, the film's atom first); contacts within 1.17 times their covalent radii and 0.7 Å of both atoms' shortest: Si–Ir 10.9 per nm² at 2.26–2.80 Å, Nb–Ir 32.8 per nm² at 2.46–3.28 Å", "structure": {"cell_A": [[4.333, 5.281, 0.0], [-8.666, 10.562, 0.0], [0.0, 0.0, 40.32]], "symbols": "Th Ir Ir Ir Ir Ir Th Ir Ir Ir Ir Ir Th Ir Ir Ir Ir Ir Th Ir Ir Ir Ir Ir Th Ir Ir Ir Ir Ir Th Ir Ir Ir Ir Ir Th Ir Ir Ir Ir Ir Th Ir Ir Ir Ir Ir Th Ir Ir Ir Ir Ir Th Ir Ir Ir Ir Ir Th Ir Ir Ir Ir Ir Th Ir Ir Ir Ir Ir Si Nb Nb Si Nb Si Nb Nb Si Nb Si Nb Nb Si Nb Si Nb Nb Si Nb Si Nb Nb Si Nb Si Nb Nb Si Nb Si Nb Nb Si Nb Si Nb Nb Si Nb Si Nb Nb Si Nb Si Nb Nb Si Nb Si Nb Nb Si Nb Si Nb Nb Si Nb Si Nb Nb Si Nb Si Nb Nb Si Nb Si Nb Nb Si Nb Si Nb Nb Si Nb", "substrate_atoms": 72, "positions_from_the_learned_potential_A": [[-4.37, 7.68, 7.46], [-2.17, 10.71, 7.21], [-0.0, 10.36, 8.63], [-2.18, 6.3, 9.67], [-2.17, 8.96, 9.24], [-4.34, 7.81, 10.3], [-4.39, 10.5, 11.81], [-2.17, 7.96, 11.72], [-4.33, 7.92, 13.26], [-2.17, 9.24, 14.02], [-2.17, 6.6, 14.02], [-4.29, 10.53, 14.89], [-4.38, 7.94, 16.31], [-2.17, 11.12, 16.44], [-4.33, 5.42, 17.88], [-2.05, 6.68, 18.27], [-2.14, 9.16, 18.06], [-3.94, 9.33, 19.91], [-4.37, 12.96, 7.46], [-6.5, 10.71, 7.21], [-4.34, 10.36, 8.63], [-2.18, 11.58, 9.67], [-6.51, 8.96, 9.24], [-4.34, 13.09, 10.3], [4.28, 5.22, 11.81], [-6.51, 7.96, 11.72], [-4.33, 13.2, 13.26], [-6.5, 9.24, 14.02], [-2.17, 11.88, 14.02], [-0.01, 0.06, 14.86], [-4.39, 13.22, 16.16], [-6.46, 10.42, 16.37], [-4.39, 10.66, 17.78], [-1.94, 11.84, 19.12], [-6.7, 9.27, 19.14], [-4.4, 12.83, 19.35], [-0.04, 2.4, 7.46], [2.16, 5.43, 7.21], [-4.34, 15.64, 8.63], [-6.51, 11.58, 9.67], [2.16, 3.68, 9.24], [-0.0, 2.53, 10.3], [-0.06, 5.22, 11.81], [2.16, 2.68, 11.72], [-0.0, 2.64, 13.26], [2.17, 3.96, 14.02], [-6.5, 11.88, 14.02], [-0.02, 5.26, 14.7], [0.0, 2.69, 16.36], [1.97, 5.42, 16.3], [-4.32, 15.78, 17.59], [-6.76, 11.85, 18.75], [2.34, 3.83, 18.29], [-0.35, 2.79, 19.87], [-0.04, 7.68, 7.46], [-2.17, 5.43, 7.21], [-0.0, 5.08, 8.63], [2.16, 6.3, 9.67], [-2.17, 3.68, 9.24], [-0.0, 7.81, 10.3], [-0.06, 10.5, 11.81], [-2.17, 2.68, 11.72], [0.0, 7.92, 13.26], [-2.17, 3.96, 14.02], [2.17, 6.6, 14.02], [-4.32, 5.3, 14.99], [0.13, 7.88, 16.19], [-2.02, 5.05, 16.35], [0.03, 5.1, 18.22], [2.28, 6.57, 18.54], [-2.35, 3.97, 18.7], [0.06, 7.59, 19.41], [0.78, 8.13, 33.11], [1.17, 5.71, 32.52], [-1.37, 7.55, 31.62], [3.51, 6.09, 31.45], [1.47, 7.6, 30.51], [-0.56, 9.1, 29.68], [2.18, 4.99, 29.32], [-0.55, 6.99, 28.27], [2.17, 7.12, 28.0], [-1.23, 9.58, 27.14], [0.78, 8.08, 26.27], [1.32, 5.58, 25.97], [-1.4, 7.56, 24.89], [3.52, 6.12, 24.61], [1.49, 7.6, 23.71], [-0.51, 9.14, 22.91], [2.18, 4.99, 22.69], [-0.57, 6.97, 21.76], [2.08, 6.92, 20.97], [-1.13, 9.61, 20.39], [-1.38, 5.49, 33.11], [-1.0, 3.07, 32.52], [-3.53, 4.91, 31.62], [1.34, 3.45, 31.45], [-0.69, 4.96, 30.51], [-2.72, 6.46, 29.68], [0.02, 2.35, 29.32], [-2.72, 4.35, 28.27], [0.0, 4.48, 28.0], [-3.4, 6.94, 27.14], [-1.38, 5.44, 26.27], [-0.84, 2.94, 25.97], [-3.56, 4.93, 24.93], [1.31, 3.46, 24.62], [-0.72, 4.94, 23.76], [-2.81, 6.39, 22.81], [-0.04, 2.41, 22.63], [-2.6, 4.21, 21.45], [0.09, 4.68, 21.11], [-3.55, 6.75, 20.21], [-4.63, 12.09, 33.11], [-4.25, 9.67, 32.52], [-6.78, 11.51, 31.62], [-1.91, 10.05, 31.45], [-3.94, 11.56, 30.51], [-5.97, 13.06, 29.68], [-3.23, 8.95, 29.32], [-5.97, 10.95, 28.27], [-3.25, 11.09, 28.0], [2.02, 2.98, 27.14], [-4.63, 12.04, 26.27], [-4.09, 9.54, 25.97], [-6.81, 11.52, 24.96], [-1.93, 10.06, 24.61], [-3.93, 11.53, 23.73], [-5.98, 12.97, 23.0], [-3.26, 8.95, 22.62], [-5.89, 10.88, 21.41], [-3.24, 11.2, 21.08], [2.11, 3.06, 20.66], [-6.8, 9.45, 33.11], [-2.08, 12.31, 32.52], [-4.62, 14.16, 31.62], [-4.07, 7.41, 31.45], [-6.11, 8.92, 30.51], [-8.14, 10.42, 29.68], [-1.07, 11.59, 29.32], [-3.8, 13.59, 28.27], [-5.42, 8.44, 28.0], [-0.15, 0.34, 27.14], [-6.8, 9.4, 26.27], [-1.93, 12.18, 25.97], [-4.63, 14.18, 24.93], [-4.08, 7.43, 24.59], [-6.1, 8.94, 23.73], [-8.09, 10.52, 22.86], [-1.15, 11.61, 22.64], [-3.8, 13.59, 21.78], [-5.62, 8.28, 21.04], [4.21, 5.41, 20.19]], "relaxed_positions_A": [[-4.37, 7.68, 7.46], [-2.17, 10.71, 7.21], [-0.0, 10.36, 8.63], [-2.18, 6.3, 9.67], [-2.17, 8.96, 9.24], [-4.34, 7.81, 10.3], [-4.39, 10.5, 11.81], [-2.17, 7.96, 11.72], [-4.33, 7.92, 13.26], [-2.17, 9.24, 14.02], [-2.17, 6.6, 14.02], [-4.32, 10.51, 14.9], [-4.37, 7.84, 16.27], [-2.11, 10.64, 16.31], [-4.49, 5.53, 18.15], [-2.08, 6.62, 18.29], [-2.15, 9.09, 18.24], [-3.96, 9.41, 20.02], [-4.37, 12.96, 7.46], [-6.5, 10.71, 7.21], [-4.34, 10.36, 8.63], [-2.18, 11.58, 9.67], [-6.51, 8.96, 9.24], [-4.34, 13.09, 10.3], [4.28, 5.22, 11.81], [-6.51, 7.96, 11.72], [-4.33, 13.2, 13.26], [-6.5, 9.24, 14.02], [-2.17, 11.88, 14.02], [-0.01, 0.02, 14.9], [-4.28, 13.16, 16.22], [-6.44, 10.42, 16.42], [-4.34, 10.67, 17.8], [-1.83, 12.03, 19.85], [-6.71, 9.33, 19.07], [-4.43, 12.83, 19.41], [-0.04, 2.4, 7.46], [2.16, 5.43, 7.21], [-4.34, 15.64, 8.63], [-6.51, 11.58, 9.67], [2.16, 3.68, 9.24], [-0.0, 2.53, 10.3], [-0.06, 5.22, 11.81], [2.16, 2.68, 11.72], [0.0, 2.64, 13.26], [2.17, 3.96, 14.02], [-6.5, 11.88, 14.02], [-0.03, 5.25, 14.77], [-0.01, 2.68, 16.35], [2.02, 5.4, 16.28], [-4.32, 15.8, 17.61], [-6.81, 11.89, 18.82], [2.36, 3.89, 18.37], [-0.49, 2.86, 19.94], [-0.04, 7.68, 7.46], [-2.17, 5.43, 7.21], [-0.0, 5.08, 8.63], [2.16, 6.3, 9.67], [-2.17, 3.68, 9.24], [-0.0, 7.81, 10.3], [-0.06, 10.5, 11.81], [-2.17, 2.68, 11.72], [0.0, 7.92, 13.26], [-2.17, 3.96, 14.02], [2.17, 6.6, 14.02], [-4.31, 5.27, 14.84], [0.11, 7.93, 16.21], [-2.13, 5.14, 16.31], [-0.02, 5.0, 18.16], [2.19, 6.58, 18.55], [-2.45, 4.0, 18.66], [-0.04, 7.61, 19.44], [0.75, 8.15, 33.28], [1.13, 5.73, 32.69], [-1.4, 7.58, 31.79], [3.47, 6.11, 31.62], [1.44, 7.63, 30.68], [-0.59, 9.12, 29.85], [2.15, 5.01, 29.49], [-0.59, 7.01, 28.44], [2.13, 7.15, 28.17], [-1.27, 9.61, 27.31], [0.75, 8.1, 26.44], [1.29, 5.61, 26.14], [-1.44, 7.59, 25.08], [3.47, 6.14, 24.75], [1.46, 7.63, 23.84], [-0.57, 9.15, 23.07], [2.13, 5.03, 22.81], [-0.59, 6.98, 21.89], [2.01, 6.94, 21.01], [-1.17, 9.61, 20.55], [-1.42, 5.51, 33.28], [-1.03, 3.09, 32.69], [-3.57, 4.94, 31.79], [1.31, 3.47, 31.62], [-0.73, 4.99, 30.68], [-2.76, 6.48, 29.85], [-0.02, 2.37, 29.49], [-2.76, 4.37, 28.44], [-0.03, 4.51, 28.17], [-3.43, 6.97, 27.31], [-1.42, 5.46, 26.44], [-0.88, 2.97, 26.14], [-3.59, 4.95, 25.1], [1.28, 3.49, 24.77], [-0.74, 4.96, 23.92], [-2.81, 6.42, 23.0], [-0.09, 2.42, 22.77], [-2.68, 4.25, 21.67], [-0.01, 4.67, 21.29], [-3.43, 6.83, 20.37], [-4.67, 12.11, 33.28], [-4.28, 9.69, 32.69], [-6.82, 11.54, 31.79], [-1.94, 10.08, 31.62], [-3.98, 11.59, 30.68], [-6.01, 13.09, 29.85], [-3.27, 8.97, 29.49], [-6.01, 10.97, 28.44], [-3.28, 11.11, 28.17], [1.98, 3.01, 27.31], [-4.67, 12.06, 26.44], [-4.13, 9.57, 26.14], [-6.84, 11.54, 25.07], [-1.97, 10.09, 24.77], [-3.99, 11.57, 23.9], [-6.01, 13.02, 23.08], [-3.3, 8.96, 22.8], [-6.0, 10.95, 21.49], [-3.35, 11.13, 21.35], [2.06, 3.13, 20.69], [-6.84, 9.47, 33.28], [-2.12, 12.33, 32.69], [-4.65, 14.18, 31.79], [-4.11, 7.43, 31.62], [-6.14, 8.95, 30.68], [-8.18, 10.44, 29.85], [-1.1, 11.61, 29.49], [-3.84, 13.61, 28.44], [-5.45, 8.47, 28.17], [-0.18, 0.37, 27.31], [-6.83, 9.42, 26.44], [-1.96, 12.21, 26.14], [-4.67, 14.2, 25.08], [-4.12, 7.45, 24.76], [-6.15, 8.97, 23.88], [-8.18, 10.51, 22.94], [-1.16, 11.64, 22.81], [-3.8, 13.58, 21.82], [-5.55, 8.44, 21.31], [4.16, 5.46, 20.2]], "largest_force_eV_per_A": 0.068}, "notes_on_the_results": {"warnings": ["The joined cell has rearranged, moving an atom of Ir in ThIr₅ by 1.7 Å, and another search could end elsewhere."]}, "run_times": ["structure search with the learned potential PET-MAD and D3 (152 atoms): 430 s on 16 vCPUs (Intel Xeon).", "r²SCAN+rVV10 relaxation of a slab in our DFT code, 7 runs (72 to 152 atoms): 145 to 2,525 s each on 16 vCPUs (AMD EPYC, Intel Xeon).", "r²SCAN+rVV10 single point of a slab in our DFT code, 3 runs (152 atoms): 427 to 570 s each on 60 vCPUs (Intel Xeon).", "r²SCAN+rVV10 single point of a slab in our DFT code, 4 runs (72 to 80 atoms): 181 to 305 s each on 16 vCPUs (Intel Xeon)."]}